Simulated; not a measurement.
{"formula": "MgSnBr4", "space_group": "P2/m", "property": "orbital make-up of the electronic states", "method": {"name": "r²SCAN+rVV10, with Löwdin's projections of the states", "program": "our DFT code", "known_error": "In our tests on 61 crystals, our DFT code and VASP agreed within 0.05 eV on a centre and 1 point on a share nine times in ten, but another choice of orbitals often changes a share by 10 to 60% of itself, and typically moves a centre by 0.1 eV, or by 0.3 for an early metal's d and 0.7 for a metal's p."}, "notes": ["Our DFT code projects the states on free atoms' orbitals, made orthogonal by Löwdin's method, and our own script averages over energy, so counts and shares are approximate.", "A shell's centre is the mean energy of the middle 80% of its filled states, over all its element's atoms, and its marks are the means around their 10% and 90% points. Its count includes its share of the bonds, so a formally empty shell has one too.", "Energies are from the valence-band top, and states are counted down to −17 eV. A shell may have gaps between its marks, so its centre is a mean and needn't be a level. Weight in a distant band can pull a mark far out, and the centre too.", "The shares of the highest filled and the lowest empty state are means over any states that are degenerate with them. Those within 0.3 eV can differ, since a flatter band nearby can outweigh that state.", "The rest of the states lies in shells that aren't named, such as most elements' outer s, or in no orbital, as between the atoms. Most metals' empty p shells aren't projected on, so their neighbours' counts and shares take in part of that weight.", "These states are calculated without spin–orbit coupling, which would split Br 4p and Sn 5p.", "The remaining notes are on the crystal's structure and ground state.", "The gap of a halide in r²SCAN+rVV10 is typically 25 to 35% too narrow, by our tests."], "values": {"filled_shells": {"Sn 5s": {"electrons_per_atom": 2.0, "centre_eV": -5.18, "lower_mark_eV": -7.4, "upper_mark_eV": -0.4}, "Sn 5p": {"electrons_per_atom": 1.5, "centre_eV": null, "lower_mark_eV": null, "upper_mark_eV": -2.5}, "Br 4p": {"electrons_per_atom": 5.5, "centre_eV": -2.76, "lower_mark_eV": -4.4, "upper_mark_eV": -1.5}}, "shares_within_0.3_eV_of_the_valence_band_top_percent": {"Br 4p": 71, "Sn 5s": 28, "the rest": 1}, "shares_within_0.3_eV_of_the_conduction_band_bottom_percent": {"Sn 5p": 67, "Br 4p": 22, "the rest": 11}, "shares_of_the_highest_filled_state_percent": {"Br 4p": 72, "Sn 5s": 27, "the rest": 1}, "shares_of_the_lowest_empty_state_percent": {"Sn 5p": 75, "Br 4p": 12, "the rest": 13}}, "structure": {"cell": {"a": 6.26, "b": 3.987, "c": 7.261, "beta": 92.03}, "sites": [["Mg", "1a", 0, 0, 0], ["Sn", "1f", 0, 0.5, 0.5], ["Br", "2m", 0.2607, 0, 0.3038], ["Br", "2n", 0.2387, 0.5, 0.8606]], "relaxed_in": "r²SCAN+rVV10", "starting_structure": "a calculated one from the Alexandria database"}, "ground_state": {"method": "r²SCAN+rVV10", "program": "our DFT code", "energy_above_hull_meV_per_atom": 47, "magnetic_order": "none"}, "notes_on_the_results": {"notes": ["Part of Sn 5p lies far down, among the s bands, which pull its lower mark down to −14.9 eV, and can pull its centre too, which comes out at −4.72 eV, so neither is given as a value."]}, "run_times": {"this_property": ["Our DFT code, r²SCAN+rVV10 single point with density of states (6 atoms, 112 k-points, 1,008-point k-mesh for the density of states): 10 s on 16 vCPUs (Intel Xeon)."]}}